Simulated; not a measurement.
{"formula": "Ag2Au5Al3", "space_group": "C2/c", "property": "orbital make-up of the electronic states", "method": {"name": "r²SCAN, with Löwdin's projections of the states", "program": "our DFT code", "known_error": "In our tests on 61 crystals, our DFT code and VASP agreed within 0.05 eV on a centre and 1 point on a share nine times in ten, but another choice of orbitals often changes a share by 10 to 60% of itself, and typically moves a centre by 0.1 eV, or by 0.3 for an early metal's d and 0.7 for a metal's p."}, "notes": ["Our DFT code projects the states on free atoms' orbitals, made orthogonal by Löwdin's method, and our own script averages over energy, so counts and shares are approximate.", "A shell's centre is the mean energy of the middle 80% of its filled states, over all its element's atoms, and its marks are the means around their 10% and 90% points. Its count includes its share of the bonds, so a formally empty shell has one too.", "Energies are from the Fermi level, and states are counted down to −12 eV, or −17 for Al 3p. A shell may have gaps between its marks, so its centre is a mean and needn't be a level. Weight in a distant band can pull a mark far out, and the centre too.", "Densities of states are of both spins, and are converged to about 5%, except beside narrow peaks and in dips. Those at the Fermi level are averaged over about 0.1 eV, so beside a steep edge they take in its tail.", "These states are calculated without spin–orbit coupling, which would split Au 5d."], "caution": "Some of these results are doubtful; see the notes after them.", "structure": {"cell": {"a": 9.714, "b": 12.509, "c": 5.569, "beta": 95.17}, "sites": [["Ag", "8f", 0.1219, 0.2348, 0.1126], ["Au", "4e", 0, 0.0295, 0.25], ["Au", "8f", 0.1177, 0.3396, 0.6061], ["Au", "8f", 0.2282, 0.4501, 0.0302], ["Al", "4e", 0, 0.4586, 0.25], ["Al", "8f", 0.1451, 0.1381, 0.5903]], "relaxed_in": "r²SCAN", "starting_structure": "a calculated one from the Alexandria database"}, "values": {"filled_shells": {"Ag 4d": {"electrons_per_atom": 9.8, "centre_eV": -5.01, "lower_mark_eV": -6.6, "upper_mark_eV": -3.7}, "Au 5d": {"electrons_per_atom": 9.7, "centre_eV": -5.42, "lower_mark_eV": -7.1, "upper_mark_eV": -3.6}, "Al 3p": {"electrons_per_atom": 2.5, "centre_eV": -4.41, "lower_mark_eV": -8.1, "upper_mark_eV": -0.8}}, "states_at_the_fermi_level_per_eV_per_atom": 0.23, "mean_states_per_eV_per_atom_in_ranges_from_the_fermi_level": {"−1.5 to 0 eV": 0.26, "−0.3 to 0 eV": 0.22, "0 to 0.3 eV": 0.24, "0 to 1.5 eV": 0.25}, "shares_at_the_fermi_level_percent": {"Al 3p": 37, "Au 5d": 13, "Ag 4d": 4, "the rest": 45}, "states_at_the_fermi_level_per_eV_per_atom_of_its_element": {"Ag 4d": 0.05, "Au 5d": 0.062, "Al 3p": 0.29}}, "ground_state": {"method": "r²SCAN", "program": "our DFT code", "energy_above_hull_meV_per_atom": 36, "magnetic_order": "none"}, "notes_on_the_results": {"notes": ["Within 1.5 eV of the Fermi level the density of states, per eV and atom and averaged over about 0.1 eV, is highest (0.33) at the lower end of that range. Within 1.5 eV of the Fermi level it is lowest (0.21) at −0.30 eV.", "The rest of the states lies in shells that aren't named, such as most elements' outer s, or in no orbital, as between the atoms. At the Fermi level it is so large that the named shells are a poor description. Most metals' empty p shells aren't projected on, so their neighbours' counts and shares take in part of that weight."]}, "run_times": {"this_property": ["Our DFT code, r²SCAN single point with density of states (20 atoms, 175 k-points, 972-point k-mesh for the density of states): 56 s on 16 vCPUs (AMD EPYC)."]}}